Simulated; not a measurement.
{"formula": "Ni2SiAs", "space_group": "Pbca", "property": "relaxed structure and formation energy", "method": {"name": "r²SCAN", "program": "dft", "known_error": "On compounds other than oxides and halides in our tests, it missed measured formation enthalpies by 0.06 eV per atom and volumes by 1.6% on average. Its competing phases and elements may have used any of our builds. Put on one zero, their energies agreed within 0.13 meV per atom in nine of ten, but about one magnetic run in fifty ended in another state."}, "notes": ["A learned potential took the relaxation's first steps, and DFT finished it. No distortion of lower symmetry was looked for, except any that an order of spins or orbitals brings, so the crystal may be unstable against one.", "The hull is built from a list of measured and predicted phases of these elements, in the same method. Most of those were relaxed by a learned potential and then loosely by DFT, which in a few left the potential's cell as it was.", "In our tests the cohesive energies of 22 transition metals missed by 0.4 eV per atom on average, and a compound carries its elements' errors in proportion.", "The states at the Fermi level are averaged over about 0.1 eV.", "A label such as Ni1 counts that element's sites, in the structure's order.", "The formation energy is relative to ferromagnetic fcc Ni, diamond Si and black As (not its usual form).", "Our list of phases has no other structure of this formula, so none was compared."], "structure": {"cell": {"a": 5.063, "b": 13.874, "c": 5.991}, "sites": [["Ni", "8c", 0.0101, 0.0573, 0.1974], ["Ni", "8c", 0.017, 0.6676, 0.6966], ["Si", "8c", 0.1812, 0.0581, 0.5705], ["As", "8c", 0.1837, 0.6819, 0.067]], "relaxed_in": "r²SCAN", "before_relaxation": {"source": "a calculated one from the Materials Project", "space_group": "Pbca", "cell": {"a": 5.136, "b": 13.888, "c": 6.009}, "sites": [["Ni", "8c", 0.0098, 0.0563, 0.1932], ["Ni", "8c", 0.016, 0.6658, 0.6953], ["Si", "8c", 0.18, 0.0572, 0.5675], ["As", "8c", 0.1838, 0.6832, 0.0699]]}}, "values": {"formation_energy_eV_per_atom": -0.376, "energy_above_hull_meV_per_atom": 46, "cohesive_energy_eV_per_atom": 4.59, "band_gap_eV": 0.0, "states_at_fermi_level_per_eV_per_atom": 0.36, "unenhanced_sommerfeld_coefficient_mJ_per_K2_per_mol_of_atoms": 0.84, "density_g_per_cm3": 6.96, "volume_Å3_per_atom": 13.15, "magnetic_order": "none", "dimensions_of_bonding": 3, "is_polar": false, "nearest_neighbours_Å": {"Ni–Si": 2.28, "Ni–As": 2.32}, "neighbours": {"Ni1": "4 Si at 2.31 to 2.40 Å, 2 As at 2.44 and 2.45 Å and 4 Ni (2 at 2.61, 1 at 2.82 and 1 at 2.85 Å)", "Ni2": "2 Si at 2.28 and 2.29 Å, 4 As (1 at 2.32, 2 at 2.38 and 1 at 3.04 Å) and 3 Ni (2 at 2.61 and 1 at 2.82 Å)", "Si": "6 Ni at 2.28 to 2.40 Å, 1 Si at 2.59 Å and 1 As at 2.65 Å", "As": "6 Ni (5 at 2.32 to 2.45 and 1 at 3.04 Å) and 1 Si at 2.65 Å"}, "lowest_mixture_of_other_formulas": [{"formula": "NiAs2", "space_group": "Pnnm", "share_of_atoms": 0.375, "formation_energy_eV_per_atom": -0.28, "structure_is_from": "the Materials Project"}, {"formula": "Ni2Si", "space_group": "Pnma", "share_of_atoms": 0.375, "formation_energy_eV_per_atom": -0.529, "structure_is_from": "the Materials Project"}, {"formula": "NiSi", "space_group": "Pnma", "share_of_atoms": 0.25, "formation_energy_eV_per_atom": -0.475, "structure_is_from": "the Materials Project"}], "energy_above_that_mixture_meV_per_atom": 46}, "notes_on_the_results": {"notes": ["Through its 2 As, Ni1 shares an edge with 1 Ni, and corners with 8 Ni (Ni–As–Ni 65 to 138°). Through its 4 As, Ni2 shares edges with 5 Ni, and corners with 10 Ni (Ni–As–Ni 72 to 138°). That count leaves out Si.", "The relaxed crystal is itself among the listed phases, one from the Materials Project, and the Materials Project or the COD lists a sample in its space group.", "No lower state came from starting with parallel spins."]}, "run_times": {"relaxation_and_ground_state": ["The learned potential PET-OMat, first guess at the structure, which DFT may not use (32 atoms): 8 s on 4 vCPUs (AMD EPYC).", "r²SCAN single point (32 atoms, 24 k-points, spin-polarised): 40 s on 4 vCPUs (AMD EPYC).", "r²SCAN single point, 4 runs (32 atoms): from 13 s (80 k-points, light settings) to 26 s (210 k-points) on 16 vCPUs (AMD EPYC), summing to 88 s.", "r²SCAN relaxation, 2 runs (32 atoms): 39 s (100 k-points, 7 steps) and 52 s (210 k-points, 5 steps) on 16 vCPUs (AMD EPYC).", "r²SCAN single point with band energies (32 atoms, 120 k-points, bands at 124 k-points): 43 s on 16 vCPUs (AMD EPYC).", "Together these used 62 vCPU-minutes."]}}